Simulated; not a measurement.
{"formula": "ThC", "space_group": "Fm-3m", "property": "relaxed structure and ground state", "method": {"name": "optB88-vdW", "program": "VASP 6.6.1", "in_general": "The crystal is relaxed with density functional theory in VASP, a plane-wave PAW code, using optB88-vdW, a nonlocal van der Waals functional, with spin. DFT starts from a learned potential's guess (PET-MAD or PET-OMat) where that lies near the starting structure, and from the starting structure too where the guess goes far. A few collinear magnetic orders are tried wherever a moment survives, and the relaxation keeps the starting symmetry unless such an order lowers it. All this is at 0 K, for perfectly ordered crystals, without zero-point energy, spin–orbit coupling or a Hubbard U. VASP gives the energies, forces and stresses, and our own optimiser moves the atoms and the cell, with the stress corrected for the finite cutoff."}, "notes": ["Thorium has no stable isotope, so this crystal is radioactive."], "values": {"volume_Å3_per_atom": 19.21, "density_g_per_cm3": 10.55, "formation_energy_eV_per_atom": -0.405, "band_gap_eV": 0.0, "magnetic_order": "none"}, "structure": {"cell": {"a": 5.356}, "sites": [["Th", "4a", 0, 0, 0], ["C", "4b", 0.5, 0.5, 0.5]], "relaxed_in": "optB88-vdW", "starting_structure": "a calculated one from the Materials Project", "before_relaxation": {"space_group": "Fm-3m", "cell": {"a": 5.363}, "sites": [["Th", "4a", 0, 0, 0], ["C", "4b", 0.5, 0.5, 0.5]]}}, "notes_on_the_results": {"notes": ["Relaxed ThC: space group Fm-3m, 2 atoms in the primitive cell, 19.21 Å³ per atom, 10.55 g/cm³", "Neighbours: Th has 6 C at 2.68 Å and 12 Th at 3.79 Å [ThC₆ octahedron]. C has 6 Th at 2.68 Å.", "Formation energy: −0.405 eV per atom, from fcc Th (space group Fm-3m) and graphite (space group P6_3/mmc).", "Magnetism: no moments. No lower state came from starting with parallel spins.", "Band gap (optB88-vdW): none, so it is a metal. The density of states at the Fermi level, averaged over about 0.1 eV, is 0.49 per eV per atom."]}, "run_times": {"this_calculation": ["VASP, optB88-vdW single point, 3 runs (2 atoms, light settings): from 10 s (5×5×5 k-mesh, spin-polarised) to 32 s (1,024 k-points, spin-polarised) on 16 vCPUs (AMD EPYC), summing to 55 s.", "The learned potential PET-OMat, finite-difference Hessian to precondition DFT's relaxation, 2 runs (2 atoms): 9 to 10 s each on 4 vCPUs (AMD EPYC).", "VASP, optB88-vdW relaxation, 2 runs (2 atoms, 3 steps): 34 s (11×11×11 k-mesh) and 57 s (14×14×14 k-mesh) on 16 vCPUs.", "VASP, optB88-vdW single point with band energies (2 atoms, 11×11×11 k-mesh, bands at 108 k-points): 23 s on 16 vCPUs (Intel Xeon).", "Together these used 46 vCPU-minutes."]}}